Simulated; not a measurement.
{"formula": "CuAlP2Se6", "space_group": "R3", "property": "point defect", "of": {"defect": "Sb on Se's site", "site": ["Se", "9b", 0.0252, 0.6497, 0.9774]}, "method": {"name": "r²SCAN+rVV10 supercell at one k-point, searched from several starting structures in PBEsol, corrected for its size, and set against HSE06's band edges", "program": "VASP 6.6.1, with our DFT code for the band edges and the permittivity, and pydefect 0.10.1 for the correction", "known_error": "Twenty-four acceptors' levels were 0.26 eV from measured ones on average, and mostly too deep; formation energies were 0.5 eV off for Schottky and Frenkel pairs, nearly all in halides, and a like calculation of neutral oxygen vacancies was 0.8 eV off."}, "notes": ["Charges from +3 to −1 were calculated, in a supercell of 50 atoms whose images lie 9.9 Å apart. There, at one mean-value k-point, away from Γ, VASP relaxed 18 defect structures with PBEsol, and then, with r²SCAN+rVV10, the best at each charge that the defect held. A relaxation stops, often at its first step in the second functional, once it is predicted to gain under 4 meV more in the first or 8 meV in the second, and that gain is counted. One that runs out of steps may have up to 50 meV left. The size correction (after Kumagai and Oba) uses a static permittivity of 5.6 to 12.8 by axis. Of two sites it is on the one that is lowest at a charge of −1, by 0.32 eV in PBEsol. Its other charges were started only there, and on another site its levels may differ.", "Each charge's spin was chosen at a k-point that splits degenerate levels, and in PBEsol unless another came close there, so a higher one may be the true one. Only the nearest neighbours are listed, so longer bonds may be left out.", "The remaining notes are on the crystal's structure and ground state.", "r²SCAN+rVV10 puts Cu's and Ag's filled d levels too high, so such a compound's gap is typically 0.6 to 1.1 eV too narrow, and can close."], "caution": "Some of these results are doubtful; see the notes after them.", "values": {"stable_charges": null, "transition_levels": null, "formation_energy_with_fermi_level_at_valence_band_top_eV": null, "formation_energy_with_fermi_level_in_mid_gap_eV": null}, "structure": {"cell": {"a": 6.299, "c": 20.07}, "sites": [["Cu", "3a", 0, 0, 0], ["Al", "3a", 0, 0, 0.4033], ["P", "3a", 0, 0, 0.6747], ["P", "3a", 0, 0, 0.7848], ["Se", "9b", 0.0105, 0.3477, 0.1454], ["Se", "9b", 0.0252, 0.6497, 0.9774]], "relaxed_in": "r²SCAN+rVV10", "starting_structure": "a calculated one from the Materials Project"}, "ground_state": {"method": "r²SCAN+rVV10", "program": "our DFT code", "energy_above_hull_meV_per_atom": 0, "magnetic_order": "none"}, "notes_on_the_results": {"notes": ["The band edges are HSE06's, by our DFT code, 2.3 eV apart. Aligned by the mean electrostatic potential, HSE06's valence-band top lies 0.41 eV below r²SCAN+rVV10's, and its conduction-band bottom 0.21 eV above r²SCAN+rVV10's, whose gap is 1.65 eV with the supercell's settings. Unless it is said below, a deep level stays put while those edges move, so its depth changes by that edge's shift.", "The defect's levels aren't settled, since at a charge of +3 and +2 the whole cell rearranged. Started from the same rearrangement, the perfect supercell gains nothing that matters in PBEsol, so the rearrangement is the defect's own, and reaches too far for this cell.", "The study goes on without counting those runs of the defect, so none of the numbers below is settled. That leaves no calculated state at a charge of +2, though one there may be stable. It may lie far lower, so any formation energy below may be far too high, and any charge beyond those that were calculated is a guess. As the Fermi level rises through the gap, the defect's charge goes from +3 to +1, then 0, then −1. (+3/+1) isn't settled: at a charge of +2, a state that holds its electron may be missing. Whatever that state's energy, the charges +3 and +1 cross 0.15 eV above the valence-band top and 2.12 eV below the conduction-band bottom. The charge of +1 may not be stable at all, since the state at a charge of +2 may lie lower. (+1/0) lies 0.68 eV above the valence-band top and 1.58 eV below the conduction-band bottom. (0/−1) lies 1.22 eV above the valence-band top and 1.05 eV below the conduction-band bottom. A missing state could only deepen the acceptor level.", "At a charge of −1, it has 1 P at 2.51 Å, 1 Al at 2.76 Å, 1 Cu at 2.81 Å and 1 Se at 2.93 Å, where Se had 1 P at 2.22 Å, 1 Cu at 2.33 Å and 1 Al at 2.65 Å, and lies 0.3 Å off the site, and one Cu atom has moved 1.3 Å off its site. At a charge of 0, with one unpaired electron and 65% of the atoms' spin on one Cu, one Sb and one Se, it has 1 P at 2.55 Å, 1 Cu at 2.78 Å, 1 Se at 2.85 Å and 1 Al at 3.00 Å, where Se had 1 P at 2.22 Å, 1 Cu at 2.33 Å and 1 Al at 2.65 Å, and lies 0.5 Å off the site, and one Cu atom has moved 1.7 Å off its site. At a charge of +1, it has 1 P at 2.55 Å, 1 Cu at 2.69 Å and 1 Al at 2.82 Å, where Se had 1 P at 2.22 Å, 1 Cu at 2.33 Å and 1 Al at 2.65 Å, and lies 0.5 Å off the site, and one Cu atom has moved 1.4 Å off its site. At a charge of +3, it has 1 P at 2.61 Å and 2 Se at 2.71 to 3.11 Å, where Se had 1 P at 2.22 Å, 1 Cu at 2.33 Å and 1 Al at 2.65 Å (of which 1 Cu is now 3.34 Å away and 1 Al is now 3.97 Å away), and lies 1.1 Å off the site, and 3 Cu atoms have moved 1.0 Å off their sites.", "Formation energy, not settled: 1.81 eV with the Fermi level in mid-gap (0.84 eV at the valence-band top and 0.76 eV at the conduction-band bottom), under the conditions of growth that favour the defect most, with chemical potentials, counted from the elements at 0 K, of −0.54 eV for Sb and −0.13 eV for Se, in equilibrium with solid CuAl₅Se₈ (structure by analogy), solid CuAlSe₂ from the Materials Project, solid CuP₂Se from OQMD and solid Sb₄(P₂Se₆)₃ from the Materials Project.", "At a charge of −1 the defect can capture a hole from the valence-band top, which frees 1.22 eV. Its luminescence isn't settled, since its levels aren't, so these numbers are only for information. The atoms then move, by 6.9 amu^½ Å in mass-weighted distance, and give 0.19 eV to phonons, so the emission peaks at 1.03 eV. Of that relaxation, 0.04 eV is the correction for the cell's size, mostly for the ions' polarisation beyond it. The motion and its forces are only those within the cell. By the forces that set off that motion, the phonons' mean energy is 25 meV, and so the Huang–Rhys factor is 7.6. That makes the band 0.16 eV wide at half its height in the cold, and 0.24 eV at 300 K. The two states' parabolas cross 1.4 eV up, which is the classical barrier to capture without light. Any error in HSE06's gap passes into these energies.", "At a charge of +3, +2 and +1 at least one starting structure didn't settle, or rearranged the whole cell, and is left out. The spin isn't settled, since with two unpaired electrons the charge of +1 lies only about 0.15 eV higher than with none.", "These further numbers aren't settled. States at a charge of +3 and +2 aren't counted, since the whole cell rearranged. If they are counted, then by r²SCAN+rVV10's own states, at +3, +2, +1, 0 and −1, (+3/+2) lies 0.30 eV inside the valence band, (+2/+1) lies 0.59 eV above the valence-band top and the uncounted state at a charge of +3 misses being stable by 0.30 eV.", "The remaining notes are on the crystal's structure and ground state.", "The crystal's relaxation moved far from the starting structure."]}, "run_times": {"this_property": ["Our DFT code, r²SCAN single point, 2 runs (10 atoms): 11 s (50 k-points) and 23 s (196 k-points) on 4 vCPUs (AMD EPYC).", "Our DFT code, r²SCAN single point with band energies, 4 runs (10 atoms): from 14 s (50 k-points, bands at 25 k-points) to 20 s (50 k-points, bands at 64 k-points) on 4 vCPUs (AMD EPYC), summing to 66 s.", "Our DFT code, HSE06 single point with band energies (10 atoms, 50 k-points, bands at 3 k-points): 74 s on 16 vCPUs (Intel Xeon).", "Our DFT code, r²SCAN DFPT Γ-point phonons, permittivity and Born charges with their ground state (10 atoms, 81 k-points, further k-points of its own for the field's response): 62 s on 16 vCPUs (AMD EPYC).", "pydefect, finite-size charge corrections, 22 runs: 1 to 7 s each on 4 vCPUs, summing to 55 s.", "Its runs, timed or not, include those on the perfect crystal, and any on an element, but not those behind its hull of competing phases."]}}